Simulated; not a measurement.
{"series": "dissociative adsorption, as the site changes (reaction: SiCl₄(g) → SiCl₃* + Cl*; crystal: Ge; face: (001)-2×1; cover of the other sites: H; site's atoms: Ge and Sn)", "what_changes": "the site", "about": "These values are gathered from the members' own records, and the series may have further members that aren't given here. A pair of members is compared in the methods that have both. The methods disagree on it if two put it in opposite orders, each by more than any stated margin, and it's otherwise too close to tell if one is within that margin. Signs are counted likewise. A percentage is null where the mean size is within the margin. Agreement between methods doesn't show that they're right.", "quantities": [{"quantity": "the barrier from the lowest earlier minimum on the surface to the saddle, in eV"}, {"quantity": "the largest rise on the whole way from the reactants to the products, any desorption included, in eV"}, {"quantity": "the saddle's energy from the gas, in eV"}, {"quantity": "the adsorption energy, in eV", "methods_and_checks": ["Plane-wave PAW DFT on slabs in the DFT code, with no zero-point terms. A learned potential proposed the structures, r²SCAN+rVV10 converged them, and any other method is a single point on those. This sort of step missed our check against measurements. Against 3 measured activation energies of hydrides' and HCl's sticking on Si(001) and Ge(001), with zero-point terms added and the lowest of our mechanisms for each, r²SCAN+rVV10 was off by 0.33 eV on average (98% of their mean size), and too low in each. On the same structures the error was 0.26 eV (77%) in HSE06-D3(BJ), 0.21 eV (62%) in rev-vdW-DF2, 0.19 eV (57%) in RPBE. An apparent activation energy of sticking is only a rough measure of the saddle's energy from the gas. RPBE has no dispersion term, so can put a state that dispersion binds, as it does a large adsorbed molecule, far too high. The methods' agreement is therefore also counted without it. A value “on a cluster” is a hybrid's on the slab, corrected to the named method on a cluster that is cut from it, and so isn't independent of that hybrid's."], "members": [{"member": "at neighbouring atoms of two dimers in one row (bare Ge and bare Sn)", "note": "Its own record lists a doubt.", "r²SCAN+rVV10": -0.45, "HSE06-D3(BJ)": -0.65, "rev-vdW-DF2": -0.4, "RPBE": 0.38, "ωB97M-V on a cluster": -0.61}, {"member": "at the two atoms of one dimer (bare Ge and bare Sn)", "note": "Its own record lists a doubt. Its reaction energy is for the product in which SiCl₃ goes to the Ge atom and Cl to the Sn atom, and its other values are for a path on which SiCl₃ goes to the Sn atom and Cl to the Ge atom.", "r²SCAN+rVV10": -0.44, "HSE06-D3(BJ)": -0.63, "rev-vdW-DF2": -0.4, "RPBE": 0.31, "ωB97M-V on a cluster": -0.6}], "agreement": {"margin": 0.03, "all methods but RPBE and ωB97M-V on a cluster": {"on_each_member's_sign": {"agree": 2, "disagree": 0}, "on_each_pair's_order": {"agree": 0, "disagree": 0, "too_close_to_tell": 1}}, "all methods": {"on_each_member's_sign": {"agree": 0, "disagree": 2}, "on_each_pair's_order": {"agree": 0, "disagree": 0, "too_close_to_tell": 1}}, "HSE06-D3(BJ) against r²SCAN+rVV10": {"on_each_member's_sign": {"agree": 2, "disagree": 0}, "on_each_pair's_order": {"agree": 0, "disagree": 0, "too_close_to_tell": 1}, "mean_difference": -0.195, "mean_absolute_difference_as_percent_of_the_mean_size": 43.8, "mean_absolute_difference_in_changes_between_members_as_percent_of_their_mean_size": null}, "rev-vdW-DF2 against r²SCAN+rVV10": {"on_each_member's_sign": {"agree": 2, "disagree": 0}, "on_each_pair's_order": {"agree": 0, "disagree": 0, "too_close_to_tell": 1}, "mean_difference": 0.045, "mean_absolute_difference_as_percent_of_the_mean_size": 10.1, "mean_absolute_difference_in_changes_between_members_as_percent_of_their_mean_size": null}, "RPBE against r²SCAN+rVV10": {"on_each_member's_sign": {"agree": 0, "disagree": 2}, "on_each_pair's_order": {"agree": 0, "disagree": 0, "too_close_to_tell": 1}, "mean_difference": 0.79, "mean_absolute_difference_as_percent_of_the_mean_size": 177.5, "mean_absolute_difference_in_changes_between_members_as_percent_of_their_mean_size": null}, "ωB97M-V on a cluster against r²SCAN+rVV10": {"on_each_member's_sign": {"agree": 2, "disagree": 0}, "on_each_pair's_order": {"agree": 0, "disagree": 0, "too_close_to_tell": 1}, "mean_difference": -0.16, "mean_absolute_difference_as_percent_of_the_mean_size": 36.0, "mean_absolute_difference_in_changes_between_members_as_percent_of_their_mean_size": null}}}, {"quantity": "the reaction energy, in eV", "methods_and_checks": ["Plane-wave PAW DFT on slabs in the DFT code, with no zero-point terms. A learned potential proposed the structures, r²SCAN+rVV10 converged them, and any other method is a single point on those. This sort of step missed our check against measurements. Against 3 measured activation energies of hydrides' and HCl's sticking on Si(001) and Ge(001), with zero-point terms added and the lowest of our mechanisms for each, r²SCAN+rVV10 was off by 0.33 eV on average (98% of their mean size), and too low in each. On the same structures the error was 0.26 eV (77%) in HSE06-D3(BJ), 0.21 eV (62%) in rev-vdW-DF2, 0.19 eV (57%) in RPBE. An apparent activation energy of sticking is only a rough measure of the saddle's energy from the gas. RPBE has no dispersion term, so can put a state that dispersion binds, as it does a large adsorbed molecule, far too high. The methods' agreement is therefore also counted without it. A value “on a cluster” is a hybrid's on the slab, corrected to the named method on a cluster that is cut from it, and so isn't independent of that hybrid's."], "members": [{"member": "at neighbouring atoms of two dimers in one row (bare Ge and bare Sn)", "note": "Its own record lists a doubt.", "r²SCAN+rVV10": -1.8, "HSE06-D3(BJ)": -2.07, "rev-vdW-DF2": -1.43, "RPBE": -0.6, "ωB97M-V on a cluster": -2.01}, {"member": "at the two atoms of one dimer (bare Ge and bare Sn)", "note": "Its own record lists a doubt. Its reaction energy is for the product in which SiCl₃ goes to the Ge atom and Cl to the Sn atom, and its other values are for a path on which SiCl₃ goes to the Sn atom and Cl to the Ge atom.", "r²SCAN+rVV10": -1.69, "HSE06-D3(BJ)": -1.93, "rev-vdW-DF2": -1.34, "RPBE": -0.55}], "agreement": {"margin": 0.03, "all methods but RPBE and ωB97M-V on a cluster": {"on_each_member's_sign": {"agree": 2, "disagree": 0}, "on_each_pair's_order": {"agree": 1, "disagree": 0}}, "all methods": {"on_each_member's_sign": {"agree": 2, "disagree": 0}, "on_each_pair's_order": {"agree": 1, "disagree": 0}}, "HSE06-D3(BJ) against r²SCAN+rVV10": {"on_each_member's_sign": {"agree": 2, "disagree": 0}, "on_each_pair's_order": {"agree": 1, "disagree": 0}, "mean_difference": -0.255, "mean_absolute_difference_as_percent_of_the_mean_size": 14.6, "mean_absolute_difference_in_changes_between_members_as_percent_of_their_mean_size": 27.3}, "rev-vdW-DF2 against r²SCAN+rVV10": {"on_each_member's_sign": {"agree": 2, "disagree": 0}, "on_each_pair's_order": {"agree": 1, "disagree": 0}, "mean_difference": 0.36, "mean_absolute_difference_as_percent_of_the_mean_size": 20.6, "mean_absolute_difference_in_changes_between_members_as_percent_of_their_mean_size": 18.2}, "RPBE against r²SCAN+rVV10": {"on_each_member's_sign": {"agree": 2, "disagree": 0}, "on_each_pair's_order": {"agree": 1, "disagree": 0}, "mean_difference": 1.17, "mean_absolute_difference_as_percent_of_the_mean_size": 67.0, "mean_absolute_difference_in_changes_between_members_as_percent_of_their_mean_size": 54.5}}}]}